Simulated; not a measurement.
{"formula": "Sr2IrCuN", "space_group": "P4/mmm", "property": "plasma frequency and Fermi velocity", "method": {"name": "r²SCAN", "program": "The DFT code and BoltzTraP2 26.3.1", "known_error": "In our tests on 28 metals, its plasma frequencies missed the measured ones by 13% in the median and were mostly too high, most of all in the magnets Fe and FeSn, at 1.7 and 2.6 times the measured."}, "notes": ["BoltzTraP2 interpolated the bands from 184 irreducible k-points. The sums over the Fermi surface are at 300 K, without spin–orbit coupling. The plasma frequency is Drude's, unscreened. All electrons are taken to have one mean free path λ, which isn't calculated. Correlations that make electrons heavier are left out."], "values": {"plasma_frequency_eV": 4.71, "rms_fermi_velocity_1e5_m_per_s": 7.0, "resistivity_times_mean_free_path_1e-16_ohm_m2": 16.3, "lowest_plasma_frequency_eV": 3.23, "highest_plasma_frequency_eV": 6.76, "resistivity_times_mean_free_path_along_best_axis_1e-16_ohm_m2": 8.77, "resistivity_times_mean_free_path_along_worst_axis_1e-16_ohm_m2": 28.6}, "structure": {"cell": {"a": 5.373, "c": 3.759}, "sites": [["Sr", "2e", 0, 0.5, 0.5], ["Ir", "1a", 0, 0, 0], ["Cu", "1c", 0.5, 0.5, 0], ["N", "1b", 0, 0, 0.5]], "relaxed_in": "r²SCAN", "starting_structure": "a calculated one from the Alexandria database"}, "ground_state": {"method": "r²SCAN", "program": "dft", "energy_above_hull_meV_per_atom": 47, "magnetic_order": "none"}, "notes_on_the_results": {"notes": ["The plasma frequency is 3.23 eV in the ab plane and 6.76 along c, with a root mean square of 4.71. On their own k-mesh, these sums have 0.38 states per eV and atom at the Fermi level.", "The resistivity times λ is 28.6 × 10⁻¹⁶ Ω m² in the ab plane and 8.77 along c, with a harmonic mean of 16.3."]}, "run_times": {"this_property": ["r²SCAN single point with band energies, 3 runs (5 atoms, 432 k-points): from 13 s (bands at 80 k-points) to 18 s (bands at 184 k-points) on 4 vCPUs (AMD EPYC), summing to 48 s.", "BoltzTraP2, band interpolation and Boltzmann transport, 2 runs (5 atoms, 4 bands): 11 s (80 irreducible k-points) and 11 s (184 irreducible k-points) on 4 vCPUs (AMD EPYC).", "Together these used 4.7 vCPU-minutes."]}}